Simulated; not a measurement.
{"stack_from_the_bottom_up": "Rh(111) | TiSi(010)", "subject": "The electrical resistance and the adhesion of a clean, sharp join of two conductors, as at the floor of a via in a chip's wiring.", "series": ["Sharp joins with Rh(111) (what changes is the other conductor, and with it the match of the lattices)", "Sharp joins with TiSi(010) (what changes is the other conductor, and with it the match of the lattices)"], "method": {"structure": "Plane-wave PAW r²SCAN in our DFT code, at 0 K, with a smooth cutoff centred on 450 eV and no spin–orbit coupling. The slab has 159 atoms and 96 Å², with vacuum beyond it and a dipole correction. Its crystals share one plane lattice, at which each bulk was relaxed along the normal. Each lead's outer planes keep that bulk's spacing, and the upper ones move as one block. The rest was relaxed with 10 k-points in the plane and 0.2 eV of Gaussian smearing, without spin.", "search": "The learned potentials PET-MAD-XS and PET-MAD proposed forms, in 810 relaxations and short anneals. Those varied each crystal's translation and twin, and the number of each lead's atoms at its face (by whole formula units), which come from or go to its bulk. The first, independent searches ended 0.00 and 0.02 J/m² over PET-MAD's lowest, and others went on from their forms, so a lower one may well exist. r²SCAN relaxed 6 forms, and the lowest that kept both leads' crystals whole is given, whose start PET-MAD had put 0.02 J/m² over its own. The faces, their terminations and orientation, and the repeat were chosen, and not searched. The interfaces were kept sharp, so mixing and reaction weren't tried.", "resistance": "Landauer transmission at zero bias between two semi-infinite perfect crystals, from plane-wave PAW DFT in our DFT code, in r²SCAN, PBEsol and LAK (the meta-GGA of Lebeda, Aschebrock and Kümmel), all on one structure. The junction's potential comes from a slab of 294 atoms, with about 15 Å or more of each crystal, k-points that span 38 Å or more, a Gaussian smearing of 0.1 eV and no search for lower electronic states. Each crystal's potential comes from a bulk run of its own. The plane waves fade out smoothly around 450 eV in r²SCAN, 360 eV in PBEsol and 570 eV in LAK. The conductance per area, G, is averaged over the electrons' energies at 300 K, with the atoms at rest, and is summed over 50 inequivalent k-points in r²SCAN, on a fixed mesh of 12×8. With G₁ and G₂ the perfect crystals' ballistic conductances, the specific resistance is 1/G − (1/G₁ + 1/G₂)/2, a formula that takes the arriving electrons' directions to be randomised. 1 fΩ m² is 10⁻¹⁵ Ω m².", "adhesion": "The work of adhesion parts two materials. A bare lead is left with a perfect, pure face, for which any atoms come from or go to its bulk. Each half keeps the stack's plane lattice, and was shaken and relaxed by r²SCAN, with no search for reconstructions. The energies are single points with 20 k-points and 0.15 eV of smearing, extrapolated to none, each with a search for lower electronic states, which tries other magnetic orders in r²SCAN only. PBEsol and RPBE use r²SCAN's structures, scaled evenly to their own mean volume of the two leads."}, "checks_and_errors": {"resistance": "This method missed its lab check. On sharp joins of 27 pairs of elemental metals, the main method differed from the resistances measured in cold, mostly sputtered multilayers by a factor of 1.8 on average, with 16 too high, and several off by over threefold. A magnet counted by a quarter of the sum of its two spins' resistances. Without the 4 pairs that mix most in those samples the mean factor was 1.6. Where two pairs' measurements differ by over 75%, it ordered them rightly 83% of the time. Through a layer of h-BN it was many orders of magnitude under the one measurement, whose transferred sheet may not have been in clean contact. We found no usable measurement for a conducting liner, a residue or a compound's join. As a second code, SIESTA with TBtrans repeated 88 of our smaller junctions in PBEsol, on the same structures and by the same formula. Of those, 53 had a liner or residue, and 81 were drawn at random. It gave no result on 2 more. It hadn't finished 2 more. Our DFT code's whole resistance differed from SIESTA's by a median 1.9%, and by at most 17%.", "adhesion": "Works of adhesion missed our lab check, on 12 similar pairs, nearly all with Cu. Clean cells at 0 K differed from the measurements, most of which were made hot, by 99% of their size on average (10 too high).", "our_tests_of_these_stacks": "In 12 stacks, longer leads with refined k-points moved the resistance by under 4%, but by 9% through graphene. In eight, denser k-points moved the work by under 1%. Relaxing 4 Å more of each lead moved the work by up to 3%, and the resistance by up to 4% in six joins and by 5, 9 and 21% through three crystalline films. In 12 joins drawn at random, a search of twice the effort from another seed found a form over 0.01 J/m² lower once, by 0.02 J/m². Another orientation can change both values far more. ", "limits": "A real join is often rough, mixed or contaminated. A small repeat has no widely spaced misfit dislocations, and fixes the crystals' orientation and strain."}, "layers_in_r²SCAN": {"lower Rh": {"crystal": "fcc", "surface_cells": 15, "principal_strains_in_the_plane_percent": [1.9, 0.0], "strain_along_the_normal_percent": -0.5}, "upper TiSi": {"crystal": "FeB type", "axes_of_its_indices_A": [6.5, 3.6, 5.0], "surface_cells": 3, "principal_strains_in_the_plane_percent": [0.0, -1.9], "strain_along_the_normal_percent": 0.7, "least_angle_between_its_closest_rows_and_those_of_the_crystal_below_deg": 8}, "atoms_added_to_the_lower_and_the_upper_lead's_perfect_face": [0, 0]}, "resistance": {"by_method": {"r²SCAN": {"specific_resistance_fOhm_m2": 4.45, "conductance_per_fOhm_m2": 0.1508, "perfect_crystal's_ballistic_conductance_per_fOhm_m2": {"lower Rh": 2.18, "upper TiSi": 0.256}, "percent_of_channels_reflected": {"lower Rh": 93.1, "upper TiSi": 41.1}, "percent_that_must_reflect_for_want_of_a_channel_at_the_same_wavevector_of_this_cell": {"lower Rh": 88.0, "upper TiSi": 0.0}, "change_in_the_resistance_on_every_other_k_point_percent": -2.0}, "PBEsol": {"specific_resistance_fOhm_m2": 4.26, "conductance_per_fOhm_m2": 0.1568, "perfect_crystal's_ballistic_conductance_per_fOhm_m2": {"lower Rh": 2.18, "upper TiSi": 0.265}, "percent_of_channels_reflected": {"lower Rh": 92.8, "upper TiSi": 40.9}, "percent_that_must_reflect_for_want_of_a_channel_at_the_same_wavevector_of_this_cell": {"lower Rh": 88.0, "upper TiSi": 0.0}, "program's_estimate_of_the_k_sum's_error_in_the_conductance_percent": 0.9}, "LAK": {"specific_resistance_fOhm_m2": 4.55, "conductance_per_fOhm_m2": 0.1481, "perfect_crystal's_ballistic_conductance_per_fOhm_m2": {"lower Rh": 2.21, "upper TiSi": 0.253}, "percent_of_channels_reflected": {"lower Rh": 93.3, "upper TiSi": 41.5}, "percent_that_must_reflect_for_want_of_a_channel_at_the_same_wavevector_of_this_cell": {"lower Rh": 88.0, "upper TiSi": 0.0}, "change_in_the_resistance_on_every_other_k_point_percent": -0.1}}, "range_across_methods_as_percent_of_their_mean": 6.5, "what_it_adds_to_a_via_of_10_by_10_nm_in_r²SCAN_ohm": 44.5, "specific_resistance_if_the_join_scattered_every_electron_at_random_from_r²SCAN's_leads_fOhm_m2": 2.18}, "adhesion": {"lower Rh | upper TiSi": {"work_of_adhesion_J_m2": {"r²SCAN": 4.51, "PBEsol": 4.79, "RPBE": 3.79}, "work_functions_of_the_parted_faces_in_r²SCAN_eV": {"lower half": 5.11, "upper half": 3.94}}}, "other_low_forms": [{"r²SCAN_energy_over_the_given_form_J_m2": 0.002, "atoms_added_to_the_lower_and_the_upper_lead's_perfect_face": [0, 2], "r²SCAN_specific_resistance_fOhm_m2": 4.17}], "with_copper_for_comparison": {"Cu(111) | Rh(111)": {"specific_resistance_fOhm_m2": {"r²SCAN": 0.422, "PBEsol": 0.427, "LAK": 0.418}, "work_of_adhesion_J_m2": {"r²SCAN": 3.27, "PBEsol": 3.48, "RPBE": 2.46}}, "Cu(111) | TiSi(010)": {"specific_resistance_fOhm_m2": {"r²SCAN": 6.02, "PBEsol": 5.89, "LAK": 6.13}, "work_of_adhesion_J_m2": {"r²SCAN": 2.62, "PBEsol": 2.87, "RPBE": 2.01}}}, "bonds_and_charges_in_r²SCAN": {"lower Rh | upper TiSi": {"spacing_of_the_two_first_layers_A": 1.97, "their_ranges_of_heights_A": [0.54, 0.24], "pairs_of_the_two_materials": {"Rh-Si": {"shortest_A": 2.3, "within_3.04_A": {"per_nm2": 18.8, "mean_A": 2.47}}, "Rh-Ti": {"shortest_A": 2.34, "within_3.44_A": {"per_nm2": 23.0, "mean_A": 2.74}}}, "atoms_at_the_interface": {"lower Rh": {"Rh": {"atoms": 15, "mean_bader_charge_e": -0.38, "mean_hirshfeld_moment_muB": -0.02}}, "upper TiSi": {"Ti": {"atoms": 6, "mean_bader_charge_e": 1.37, "mean_hirshfeld_moment_muB": 0.01}, "Si": {"atoms": 6, "mean_bader_charge_e": -0.29, "mean_hirshfeld_moment_muB": 0.0}}}}, "the leads' deeper relaxed planes": {"lower Rh": {"Rh": {"atoms": 30, "mean_bader_charge_e": 0.0, "mean_hirshfeld_moment_muB": -0.09}}, "upper TiSi": {"Ti": {"atoms": 18, "mean_bader_charge_e": 1.25, "mean_hirshfeld_moment_muB": 0.0}, "Si": {"atoms": 18, "mean_bader_charge_e": -1.29, "mean_hirshfeld_moment_muB": 0.0}}}, "net_bader_charge_e_per_nm2": {"lower Rh": -6.2, "upper TiSi": 6.2}}, "notes": ["r²SCAN found moments of up to 0.5 μB in the stack, 0.5 μB in the lower half and 0.4 μB in the upper half, counting the slab's far faces. The other methods' single points lost them, so those moments may be an artefact of r²SCAN."], "structure": {"about": "The relaxed slab. Its first 30 atoms and its next 36 are perfect crystal, which the lower and the upper lead continue.", "cell_A": [[8.1308, 0.0, 0.0], [1.1267, 11.7575, 0.0], [0.0, 0.0, 36.0]], "atoms_A": [["Rh", 2.689, 3.14, 8.683], ["Rh", 1.289, 5.491, 8.683], ["Rh", 8.019, 7.843, 8.683], ["Rh", 6.618, 10.194, 8.683], ["Rh", 4.09, 0.788, 8.683], ["Rh", 5.4, 3.14, 8.683], ["Rh", 3.999, 5.491, 8.683], ["Rh", 2.598, 7.843, 8.683], ["Rh", 1.197, 10.194, 8.683], ["Rh", 6.8, 0.788, 8.683], ["Rh", 8.11, 3.14, 8.683], ["Rh", 6.709, 5.491, 8.683], ["Rh", 5.308, 7.843, 8.683], ["Rh", 3.907, 10.194, 8.683], ["Rh", 1.38, 0.788, 8.683], ["Rh", 1.329, 3.925, 6.5], ["Rh", 8.059, 6.276, 6.5], ["Rh", 6.658, 8.628, 6.5], ["Rh", 5.257, 10.979, 6.5], ["Rh", 2.73, 1.573, 6.5], ["Rh", 4.039, 3.925, 6.5], ["Rh", 2.638, 6.276, 6.5], ["Rh", 1.238, 8.628, 6.5], ["Rh", 7.968, 10.979, 6.5], ["Rh", 5.44, 1.573, 6.5], ["Rh", 6.75, 3.925, 6.5], ["Rh", 5.349, 6.276, 6.5], ["Rh", 3.948, 8.628, 6.5], ["Rh", 2.547, 10.979, 6.5], ["Rh", 8.15, 1.573, 6.5], ["Ti", 6.132, 4.716, 24.615], ["Ti", 3.046, 0.797, 24.615], ["Ti", 1.087, 8.635, 24.615], ["Ti", 4.358, 7.625, 24.615], ["Ti", 1.273, 3.706, 24.615], ["Ti", 7.444, 11.544, 24.615], ["Si", 3.979, 3.327, 24.615], ["Si", 2.02, 11.165, 24.615], ["Si", 7.065, 7.246, 24.615], ["Si", 2.114, 6.119, 24.615], ["Si", 7.159, 2.2, 24.615], ["Si", 5.199, 10.038, 24.615], ["Ti", 3.582, 5.078, 26.444], ["Ti", 0.496, 1.159, 26.444], ["Ti", 6.668, 8.997, 26.444], ["Ti", 5.355, 2.169, 26.444], ["Ti", 3.396, 10.008, 26.444], ["Ti", 8.441, 6.089, 26.444], ["Si", 5.734, 6.468, 26.444], ["Si", 2.649, 2.548, 26.444], ["Si", 8.82, 10.387, 26.444], ["Si", 7.6, 3.676, 26.444], ["Si", 5.641, 11.514, 26.444], ["Si", 2.555, 7.595, 26.444], ["Ti", 6.132, 4.716, 28.273], ["Ti", 3.046, 0.797, 28.273], ["Ti", 1.087, 8.635, 28.273], ["Ti", 4.358, 7.625, 28.273], ["Ti", 1.273, 3.706, 28.273], ["Ti", 7.444, 11.544, 28.273], ["Si", 3.979, 3.327, 28.273], ["Si", 2.02, 11.165, 28.273], ["Si", 7.065, 7.246, 28.273], ["Si", 2.114, 6.119, 28.273], ["Si", 7.159, 2.2, 28.273], ["Si", 5.199, 10.038, 28.273], ["Rh", 6.748, 0.809, 15.148], ["Rh", 5.377, 3.109, 15.306], ["Rh", 3.942, 5.438, 15.679], ["Rh", 2.542, 7.768, 15.314], ["Rh", 1.057, 10.195, 15.261], ["Rh", 1.309, 0.78, 15.256], ["Rh", 8.051, 3.142, 15.224], ["Rh", 6.674, 5.542, 15.211], ["Rh", 5.303, 7.831, 15.245], ["Rh", 3.752, 10.159, 15.622], ["Rh", 4.109, 0.725, 15.22], ["Rh", 2.639, 3.048, 15.244], ["Rh", 1.198, 5.432, 15.167], ["Rh", 7.976, 7.828, 15.138], ["Rh", 6.547, 10.181, 15.181], ["Rh", 5.421, 1.583, 12.98], ["Rh", 4.026, 3.931, 13.085], ["Rh", 2.62, 6.259, 13.066], ["Rh", 1.231, 8.636, 13.01], ["Rh", 7.948, 10.978, 12.977], ["Rh", 8.145, 1.579, 12.981], ["Rh", 6.716, 3.949, 13.014], ["Rh", 5.298, 6.272, 13.044], ["Rh", 3.918, 8.63, 13.091], ["Rh", 2.539, 10.967, 13.083], ["Rh", 2.707, 1.556, 13.018], ["Rh", 1.317, 3.908, 12.996], ["Rh", 8.052, 6.276, 12.955], ["Rh", 6.64, 8.636, 12.964], ["Rh", 5.214, 10.969, 13.028], ["Rh", 4.051, 2.361, 10.846], ["Rh", 2.664, 4.709, 10.849], ["Rh", 1.262, 7.06, 10.828], ["Rh", 7.987, 9.413, 10.822], ["Rh", 5.446, 0.001, 10.827], ["Rh", 6.759, 2.363, 10.821], ["Rh", 5.356, 4.712, 10.844], ["Rh", 3.956, 7.062, 10.86], ["Rh", 2.568, 9.418, 10.856], ["Rh", 0.038, 0.006, 10.825], ["Rh", 1.352, 2.355, 10.83], ["Rh", 8.07, 4.703, 10.826], ["Rh", 6.656, 7.056, 10.824], ["Rh", 5.262, 9.408, 10.839], ["Rh", 2.741, -0.006, 10.841], ["Ti", 6.13, 4.697, 17.352], ["Ti", 3.026, 0.821, 17.293], ["Ti", 1.068, 8.624, 17.326], ["Ti", 4.287, 7.65, 17.386], ["Ti", 1.259, 3.698, 17.305], ["Ti", 7.479, 11.474, 17.315], ["Si", 3.927, 3.365, 17.172], ["Si", 2.013, 11.151, 17.166], ["Si", 6.968, 7.225, 17.147], ["Si", 2.104, 6.19, 17.173], ["Si", 7.148, 2.17, 17.153], ["Si", 5.405, 9.968, 17.208], ["Ti", 3.566, 5.102, 19.092], ["Ti", 0.502, 1.154, 19.104], ["Ti", 6.686, 8.997, 19.189], ["Ti", 5.342, 2.197, 19.092], ["Ti", 3.408, 10.015, 19.078], ["Ti", 8.431, 6.101, 19.123], ["Si", 5.76, 6.483, 19.132], ["Si", 2.671, 2.572, 19.115], ["Si", 8.87, 10.388, 19.131], ["Si", 7.608, 3.643, 19.118], ["Si", 5.64, 11.506, 19.098], ["Si", 2.521, 7.586, 19.159], ["Ti", 6.138, 4.711, 20.961], ["Ti", 3.056, 0.807, 20.957], ["Ti", 1.084, 8.631, 20.985], ["Ti", 4.357, 7.622, 20.97], ["Ti", 1.271, 3.695, 20.971], ["Ti", 7.446, 11.532, 20.953], ["Si", 3.975, 3.343, 20.943], ["Si", 2.035, 11.167, 20.947], ["Si", 7.066, 7.235, 20.971], ["Si", 2.106, 6.108, 20.958], ["Si", 7.15, 2.193, 20.941], ["Si", 5.183, 10.05, 20.949], ["Ti", 3.584, 5.082, 22.781], ["Ti", 0.502, 1.163, 22.775], ["Ti", 6.669, 9.003, 22.777], ["Ti", 5.35, 2.169, 22.774], ["Ti", 3.393, 10.002, 22.784], ["Ti", 8.438, 6.078, 22.786], ["Si", 5.738, 6.466, 22.789], ["Si", 2.658, 2.552, 22.783], ["Si", 8.828, 10.396, 22.785], ["Si", 7.596, 3.663, 22.784], ["Si", 5.64, 11.51, 22.782], ["Si", 2.553, 7.585, 22.789]]}, "run_times": ["r²SCAN relaxation of a bulk crystal, in our DFT code (1 atoms): 4 s on 8 vCPUs (AMD EPYC).", "r²SCAN relaxation of a bulk crystal, in our DFT code (8 atoms): 16 s on 16 vCPUs (AMD EPYC).", "r²SCAN relaxation of the bulk crystals on their common plane lattice, in our DFT code (8 atoms): 54 s on 16 vCPUs (AMD EPYC).", "search for the stack's forms with the learned potentials PET-MAD-XS and PET-MAD, 4 runs (159 to 161 atoms): 784 to 1,390 s each on 16 vCPUs (AMD EPYC).", "r²SCAN relaxation of the stack, in our DFT code, 6 runs (156 to 161 atoms): 349 to 1,245 s each on 32 vCPUs (AMD EPYC, AMD EPYC 9755, Intel Xeon).", "r²SCAN single point of a strained bulk crystal, in our DFT code, 2 runs (1 to 8 atoms): 53 to 133 s each on 16 vCPUs (AMD EPYC, Intel Xeon).", "r²SCAN single point, in our DFT code, 2 runs (159 to 161 atoms): 5,054 to 10,021 s each on 32 vCPUs (AMD EPYC 9755, Intel Xeon).", "r²SCAN relaxation of one of the parted halves, in our DFT code, 3 runs (75 to 84 atoms): 155 to 999 s each on 16 vCPUs (Intel Xeon, Intel Xeon 6975P-C).", "r²SCAN single point, in our DFT code, 2 runs (75 to 84 atoms): 2,019 to 6,937 s each on 16 vCPUs (Intel Xeon).", "r²SCAN single point, in our DFT code, in which at least one calculation stopped for want of memory (75 atoms): 808 s on 16 vCPUs (Intel Xeon).", "r²SCAN single point, in our DFT code (75 atoms): 70 s on one H100.", "PBEsol relaxation of a bulk crystal, in our DFT code (1 atoms): 9 s on 8 vCPUs (AMD EPYC).", "PBEsol relaxation of a bulk crystal, in our DFT code (8 atoms): 16 s on 16 vCPUs (AMD EPYC).", "PBEsol single point, in our DFT code (75 atoms): 376 s on 16 vCPUs (AMD EPYC).", "RPBE relaxation of a bulk crystal, in our DFT code (1 atoms): 6 s on 8 vCPUs (AMD EPYC).", "RPBE relaxation of a bulk crystal, in our DFT code (8 atoms): 41 s on 16 vCPUs (Intel Xeon).", "RPBE single point, in our DFT code (75 atoms): 759 s on 16 vCPUs (Intel Xeon).", "PBEsol single point, in our DFT code, 2 runs (84 to 159 atoms): 16 to 32 s each on one H100.", "RPBE single point, in our DFT code, 2 runs (84 to 159 atoms): 20 to 42 s each on one H100.", "r²SCAN transmission in our DFT code, 2 runs (294 to 296 atoms): 179 to 190 s each on one H100.", "PBEsol transmission in our DFT code, 2 runs (294 atoms): 151 to 1,120 s each on one H100.", "LAK transmission in our DFT code (294 atoms): 241 s on one H100."]}